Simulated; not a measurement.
{"formula": "CuC4NH3I", "space_group": "P-1", "property": "electric field gradients and quadrupole couplings", "method": {"name": "r²SCAN+rVV10", "program": "dft", "known_error": "In our tests on 74 crystals, 83 quadrupole couplings of various elements lay typically 10% from the measured ones, and within 25% four times in five, though small ones can be far off."}, "notes": ["The gradients are for atoms at rest. Vzz is the tensor's principal value of largest size. A coupling is the size of eQVzz/h, for the isotope's tabulated quadrupole moment Q (Stone, IAEA, INDC(NDS)-0833, 2021). A site's number counts its element's sites in the structure's order.", "Spin–orbit coupling is left out, which can move the gradients at and beside I. In our tests it moved some heavy elements' by next to nothing, and Bi's in Bi₂Se₃ by over half.", "Our tests had no ²H, and no ¹⁴N in a molecule. Where water or a CH₃, NH₃ or NH₄ group turns, a measured coupling is an average, and can be far smaller.", "The remaining notes are on the crystal's structure and ground state.", "r²SCAN binds monovalent Cu in halides too weakly against divalent Cu and the metal, by 0.3 to 0.5 eV for each Cu atom in our tests against measurement. So it makes the real CuCl, CuBr and CuI unstable, and halides with less Cu too stable.", "r²SCAN+rVV10 puts Cu's and Ag's filled d levels too high, so such a compound's gap is typically 0.6 to 1.1 eV too narrow, and can close."], "caution": "Some of these results are doubtful; see the notes after them.", "values": {"sites": {"Cu": {"Vzz_1e21_V_per_m2": -5.54, "asymmetry": 0.12, "Vzz_axis": "towards a neighbouring N", "isotope": "63Cu", "quadrupole_coupling_size_MHz": 29.5, "highest_NQR_line_MHz": 14.8}, "C1": {"Vzz_1e21_V_per_m2": -2.33, "asymmetry": 0.83}, "C2": {"Vzz_1e21_V_per_m2": 3.77, "asymmetry": 0.21}, "C3": {"Vzz_1e21_V_per_m2": 3.47, "asymmetry": 0.69}, "C4": {"Vzz_1e21_V_per_m2": 3.08, "asymmetry": 0.14}, "N": {"Vzz_1e21_V_per_m2": -6.26, "asymmetry": 0.04, "isotope": "14N", "quadrupole_coupling_size_MHz": 3.1, "highest_NQR_line_MHz": 2.35}, "H1": {"Vzz_1e21_V_per_m2": 2.75, "asymmetry": 0.05, "isotope": "2H", "quadrupole_coupling_size_MHz": 0.19, "highest_NQR_line_MHz": 0.145}, "H2": {"Vzz_1e21_V_per_m2": 2.84, "asymmetry": 0.05, "isotope": "2H", "quadrupole_coupling_size_MHz": 0.196, "highest_NQR_line_MHz": 0.149}, "H3": {"Vzz_1e21_V_per_m2": 2.72, "asymmetry": 0.07, "isotope": "2H", "quadrupole_coupling_size_MHz": 0.188, "highest_NQR_line_MHz": 0.144}, "I": {"Vzz_1e21_V_per_m2": 26.5, "asymmetry": 0.63, "isotope": "127I", "quadrupole_coupling_size_MHz": 441, "highest_NQR_line_MHz": 124}}}, "structure": {"cell": {"a": 4.227, "b": 7.499, "c": 8.935, "alpha": 112.34, "beta": 94.2, "gamma": 101.77}, "sites": [["Cu", "2i", 0.1807, 0.0901, 0.4297], ["C", "2i", 0.0154, 0.0068, 0.9236], ["C", "2i", 0.2729, 0.1554, 0.9186], ["C", "2i", 0.433, 0.2611, 0.2081], ["C", "2i", 0.479, 0.2835, 0.0617], ["N", "2i", 0.1981, 0.1202, 0.2172], ["H", "2i", 0.3056, 0.164, 0.802], ["H", "2i", 0.3183, 0.5999, 0.9358], ["H", "2i", 0.4005, 0.641, 0.6789], ["I", "2i", 0.2018, 0.7228, 0.3921]], "relaxed_in": "r²SCAN+rVV10", "starting_structure": "a calculated one from the Open Quantum Materials Database"}, "ground_state": {"method": "r²SCAN+rVV10", "program": "dft", "energy_above_hull_meV_per_atom": 197, "magnetic_order": "none"}, "notes_on_the_results": {"notes": ["By Löwdin's projections, Cu's d orbitals hold 9.84 electrons, and dxy + dx²−y² − (dxz + dyz)/2 − dz² is +0.04, with z along the axis of Vzz. These counts move charge from anions to cations, so they compare only between sites with like neighbours, and to about 0.03 electron. A positive imbalance makes Vzz more positive, but uneven p orbitals, which aren't counted, often outweigh it.", "Where the asymmetry is near 1, Vzz's sign and axis say little."]}, "run_times": {"this_property": ["r²SCAN+rVV10 single point with electric field gradients (20 atoms, 168 k-points): 16 s on 16 vCPUs (AMD EPYC).", "r²SCAN+rVV10 single point (20 atoms, 168 k-points): 21 s on 16 vCPUs (AMD EPYC).", "Together these used 9.9 vCPU-minutes."]}}